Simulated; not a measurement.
{"formula": "C2HN3PbS", "space_group": "Pbca", "property": "spin–orbit splittings at the band edges", "method": {"name": "r²SCAN with spin–orbit coupling", "program": "dft", "known_error": "In our tests on 11 semiconductors with no atom heavier than tellurium, r²SCAN's split-off energies were typically 5% under the measured ones (in Carrier and Wei, arXiv:cond-mat/0403409), while its gaps are usually too narrow, and its spin splittings have had only one test against measurement (Sakano et al., arXiv:1205.3005)."}, "notes": ["The bands, and so the gap, were made self-consistent with spin–orbit coupling, with no atom moved.", "The crystal has an inversion, which with time reversal keeps every level twofold, so no band's spins are split.", "The ground state's gap with the coupling is from another run, whose band edges were sought in another way.", "Coordinates of k are in the reciprocal axes of the conventional cell.", "The remaining notes are on the crystal's structure and ground state.", "The gap in r²SCAN+rVV10 is typically 20 to 30% too narrow, by our tests.", "With spin–orbit coupling a gap in r²SCAN+rVV10 is usually too narrow, so it needn't be nearer the real one than the gap without."], "caution": "The crystal's structure or ground state is in some doubt; see the notes after the results.", "structure": {"cell": {"a": 8.385, "b": 12.988, "c": 8.881}, "sites": [["Pb", "8c", 0.117, 0.1799, 0.0228], ["C", "8c", 0.134, 0.6359, 0.7412], ["C", "8c", 0.1768, 0.0166, 0.3136], ["N", "8c", 0.0885, 0.5749, 0.6278], ["N", "8c", 0.1162, 0.0239, 0.176], ["N", "8c", 0.1903, 0.5812, 0.86], ["H", "8c", 0.2129, 0.0823, 0.3798], ["S", "8c", 0.1205, 0.7307, 0.2361]], "relaxed_in": "r²SCAN+rVV10", "starting_structure": "a measured one from the Crystallography Open Database"}, "values": {"r²SCAN_gap_without_the_coupling_eV": 2.6, "r²SCAN_gap_with_the_coupling_eV": 2.27, "valence_top_at": "near k = (0, 0.33, 0)", "conduction_bottom_at": "Γ", "valence_spin_splitting_meV": 0, "valence_spin_splitting_coefficient_α_eV_Å": 0, "conduction_spin_splitting_meV": 0, "conduction_spin_splitting_coefficient_α_eV_Å": 0}, "ground_state": {"method": "r²SCAN+rVV10", "program": "dft", "energy_above_hull_meV_per_atom": 239, "magnetic_order": "none"}, "notes_on_the_results": {"notes": ["Without the coupling, neither edge is a threefold level that lies clear of the other bands, so no split-off energy is given.", "The remaining notes are on the crystal's structure and ground state.", "The ground state's band edges weren't searched for again with spin–orbit coupling, so its gap with that may be too wide."]}, "run_times": {"this_property": ["r²SCAN single point, 2 runs (64 atoms): 11 s (36 k-points) and 12 s (12 k-points) on 16 vCPUs.", "r²SCAN single point with band energies, 2 runs (64 atoms, 12 k-points): 13 s (bands at 11 k-points) and 21 s (bands at 47 k-points) on 16 vCPUs.", "r²SCAN+SOC single point with band energies (64 atoms, 12 k-points, with a search for the band edges over many further k-points): 34 s on 16 vCPUs (AMD EPYC).", "Together these used 24 vCPU-minutes."]}}